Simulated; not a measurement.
{"material": "rock-salt MgO, stress-free", "wanted": "its permittivity, soft modes and gap, as a capacitor's dielectric", "series": ["rock-salt MO, stress-free: M changes"], "method": "Plane-wave PAW DFT in VASP 6.6.1 (a patched build, r10), at 0 K and without spin, in a neutral periodic cell, Mg₈O₈. It has a cutoff of 600 eV, mostly the GW potentials, a correction for Pulay stress, and 32 k-points, moved a quarter of a step off Γ. The learned potential PET-MAD searched for distortions from 34 shaken starts, and PBEsol relaxed its lowest minimum. Each functional relaxed the atoms and the lattice itself, and went on downhill wherever a vibration at Γ was unstable, alone or with a strain, whose stiffness was taken from the learned potential. So only distortions with this cell's period were tried. Force constants are by central differences: along all 45 directions in PBEsol, and along the soft and polar ones (3 in r²SCAN+rVV10 and 3 in the LDA) in the others, with PBEsol's between the rest. Optical permittivities and Born charges are by perturbation theory, which VASP doesn't have for meta-GGAs. So each permittivity that is labelled r²SCAN+rVV10 has that functional's structure and forces, but PBEsol's optical part and Born charges on that structure. For fields of 1 MV/cm, the atoms are relaxed at fixed strain under the field's forces on their zero-field Born charges, with the symmetry that the field leaves. Gaps are on a finer mesh through Γ. A hybrid's is for the r²SCAN+rVV10 structure, as PBEsol's gap there plus the hybrid's change from it on a coarse mesh. The dielectric-dependent hybrid is PBE0 with its share of exact exchange set to 1 over PBEsol's mean optical permittivity there. G₀W₀'s gap is likewise PBEsol's plus its change, from PBEsol's orbitals in the primitive cell, with full-frequency screening and the basis extrapolated from cutoffs of 250 and 400 eV.", "definitions": "Permittivities are relative and at fixed strain, for one domain with classical ions at 0 K, and have no part from moving walls, hopping defects or carriers. a, b and c are the conventional axes of the ideal rock-salt structure, as this cell deforms them. Where it shears them, values along a, b and c are along the three perpendicular directions that lie nearest to them. A mean is a third of the trace. A numerical range is for every force constant being 0.1 eV/Å² stiffer or softer, and a permittivity is given as over a value where a direction that carries a dipole is too flat to resolve. The permittivity between two fields is the change in electric displacement over the change in field, each applied to the relaxed cell. An axis's soft mode is the lowest transverse vibration that gives at least a tenth of the ions' permittivity along it, or else the one that gives most. Where several give about a tenth, a slight change in the forces can change which that is. A negative frequency is an imaginary one. A polar distortion is one that allows a polarisation which the ions on their ideal sites wouldn't, and may be only a dopant's off-centring. Shifts are from the nearest ideal sites, less the anions' mean shift. Their polarisation has no part from the electrons, and includes that of the atoms that move around a dopant or vacancy, which isn't ferroelectricity. Space groups hold within 0.012 Å, and coordinations are Hoppe's effective ones. A cell's framework is the bonds of the cations on Mg's sites, up to 1.3 times each one's mean length. The cell counts as its phase while it keeps most of the ideal framework's bonds, gains few others, and keeps roughly its shape, so it may be tilted, distorted, or rebuilt around a dopant.", "known_errors": ["Against measurements, where the first method is judged by marks that were set beforehand. In these checks alone, a cell with any polar distortion counts as having a 1/ε of 0, since none of the measured crystals is ferroelectric.", "1/ε of rock-salt oxides at room temperature, in r²SCAN+rVV10, PBEsol and the LDA: 4 values are off by a mean 20%, 32% and 29%, or with signs −18%, −32% and −27% (mark 20%). That passes.", "1/ε between undoped oxides or their axes, in r²SCAN+rVV10, PBEsol and the LDA: 20 changes are off by 23%, 24% and 26% of their mean size (mark 50%); the sign is right in 20, 20 and 20 of 20 (mark 80%). That passes. Scored again afterwards, with each polar cell's own permittivity: 20 changes are off by 24%, 26% and 26% of their mean size; the sign is right in 20, 19 and 20 of 20.", "The permittivity in a field has no check against measurements for such oxides.", "Undoped oxides' soft modes at room temperature, in r²SCAN+rVV10, PBEsol and the LDA: 11 values are off by a mean 17%, 27% and 15%, or with signs −14%, −27% and −9% (mark 15%). That misses.", "Undoped oxides' lattice constants at room temperature, in r²SCAN+rVV10, PBEsol and the LDA: 12 values are off by a mean 0.2%, 0.3% and 1.2%, or with signs −0.2%, −0.3% and −1.2% (mark 0.5%). That passes.", "Undoped oxides' optical permittivity, which for the first method is PBEsol's on its structure, in r²SCAN+rVV10, PBEsol and the LDA: 7 values are off by a mean 15%, 16% and 15%, or with signs 15%, 16% and 15% (mark 10%). That misses.", "Undoped oxides' gaps, mostly optical ones, in HSE06, the dielectric-dependent hybrid, r²SCAN+rVV10, PBEsol and the LDA: 18 values are off by a mean 8%, 6%, 29%, 42% and 40%, or with signs −2.6%, 3.0%, −29%, −42% and −40% (mark 10%); 11 changes are off by 38%, 20%, 38%, 48% and 43% of their mean size (mark 50%); the sign is right in 10, 11, 10, 9 and 10 of 11 (mark 80%). That passes.", "Measured films of about Mg₁₃Be₃O₁₆ have a permittivity of 18 (Lee and others), nearly twice MgO's, which this method misses: r²SCAN+rVV10 gives about 9.6, against MgO's 9.5.", "A finer k-mesh moved a soft mode's force constant by up to 0.1 eV/Å² in rutile, anatase and SrTiO₃, which is about 3% of a permittivity of 100, and 30% of one of 1,000. Equivalent axes can differ by as much. Four cases were repeated whole on finer meshes, which moved their gaps by under 1%.", "In the first 63 repeats in Quantum ESPRESSO, with other potentials, PBEsol's 1/ε differed by a median 3%. Soft crystals differed more: KTaO₃'s permittivity was about 330 here and 2,500 there, and BaO's 109 and 75.", "The learned potential slightly favours polar forms. Of the first 135 cells that were searched again from another seed, two ended lower, by 1 and 4 meV per formula unit. "], "static_permittivity_along_a_b_c": {"r²SCAN+rVV10": [9.46, 9.46, 9.46], "PBEsol": [10.1, 10.1, 10.1], "LDA": [9.41, 9.41, 9.41]}, "mean_static_permittivity": {"r²SCAN+rVV10": 9.46, "PBEsol": 10.1, "LDA": 9.41}, "optical_permittivity_along_a_b_c": {"PBEsol on the r²SCAN+rVV10 structure": [3.15, 3.15, 3.15], "PBEsol": [3.17, 3.17, 3.17], "LDA": [3.11, 3.11, 3.11]}, "along c (the most polarisable axis in PBEsol)": {"static_permittivity's_numerical_range": {"r²SCAN+rVV10": [9.4, 9.51], "PBEsol": [10.0, 10.2], "LDA": [9.36, 9.46]}, "permittivity_between_fields_of_±1_MV_per_cm": {"r²SCAN+rVV10": 9.47, "PBEsol": 10.1, "LDA": 9.4}, "polarisation_gained_in_each_field_uC_per_cm2": {"r²SCAN+rVV10": [0.75, 0.75], "PBEsol": [0.8, 0.8], "LDA": [0.74, 0.74]}, "energy_stored_in_each_field_J_per_cm3": {"r²SCAN+rVV10": [0.38, 0.38], "PBEsol": [0.4, 0.4], "LDA": [0.37, 0.37]}}, "soft_mode_along_a_b_c_per_cm": {"r²SCAN+rVV10": [412, 412, 412], "PBEsol": [391, 391, 391], "LDA": [414, 414, 414]}, "its_share_of_the_ions'_permittivity": {"r²SCAN+rVV10": [1.0, 1.0, 1.0], "PBEsol": [1.0, 1.0, 1.0], "LDA": [1.0, 1.0, 1.0]}, "the_cell's_lowest_and_highest_optical_vibration_per_cm": {"PBEsol": [273, 560]}, "gap_eV": {"r²SCAN+rVV10": 5.75, "PBEsol": 4.65, "LDA": 5.04, "HSE06": 6.66, "dielectric-dependent hybrid": 8.11, "G₀W₀": 7.8}, "dielectric-dependent_hybrid's_share_of_exact_exchange": 0.317, "space_group": {"r²SCAN+rVV10": "Fm-3m", "PBEsol": "Fm-3m", "LDA": "Fm-3m"}, "a_b_c_A": {"r²SCAN+rVV10": [4.187, 4.187, 4.187], "PBEsol": [4.211, 4.211, 4.211], "LDA": [4.162, 4.162, 4.162]}, "angles_deg": {"r²SCAN+rVV10": [90.0, 90.0, 90.0], "PBEsol": [90.0, 90.0, 90.0], "LDA": [90.0, 90.0, 90.0]}, "volume_per_formula_unit_A3": {"r²SCAN+rVV10": 18.35, "PBEsol": 18.66, "LDA": 18.02}, "mean_polar_shift_of_Mg_along_a_b_c_A": {"r²SCAN+rVV10": [0.0, 0.0, 0.0], "PBEsol": [0.0, 0.0, 0.0], "LDA": [0.0, 0.0, 0.0]}, "what_explains_them_in_r²SCAN+rVV10": {"by_element": {"Mg": {"mean_bond_A": 2.093, "shortest_bond_A": 2.093, "coordination": 6.0, "largest_shift_A": 0.0, "mean_PBEsol_born_charge_along_a_b_c_e": [1.96, 1.96, 1.96]}, "O": {"largest_shift_A": 0.0, "mean_PBEsol_born_charge_along_a_b_c_e": [-1.96, -1.96, -1.96]}}, "framework's_bonds": {"ideal": 48, "lost": 0, "new": 0}, "valence_edge": {"over_the_mean_potential_at_the_oxygen_cores_eV": 121.31, "elements'_shares": {"O": 0.98}}, "conduction_edge": {"over_the_mean_potential_at_the_oxygen_cores_eV": 127.06, "elements'_shares": {"O": 0.51, "Mg": 0.49}}}, "second_code": {"method": "PBEsol in Quantum ESPRESSO 7.5, with PseudoDojo's norm-conserving potentials at 100 Ry, on VASP's PBEsol structure and k-points. It has its own optical permittivity, Born charges and forces, with the ions free only along VASP's responses to fields. A negative inverse means that this structure is unstable there.", "1000_over_each_principal_static_permittivity": {"VASP": [99.1, 99.1, 99.1], "Quantum ESPRESSO": [97.2, 97.2, 97.2]}, "mean_optical_permittivity": {"VASP": 3.17, "Quantum ESPRESSO": 3.23}, "its_pressure_less_VASP's_GPa": 0.4}, "wholly_in_r²SCAN+rVV10": {"method": "The same structure and force constants, with r²SCAN+rVV10's own optical permittivity and Born charges, from finite fields on a k-mesh of their own. In tests in PBEsol, such meshes made the optical permittivity 2 to 3% too low.", "static_permittivity_along_a_b_c": [9.19, 9.19, 9.19], "optical_permittivity_along_a_b_c": [2.91, 2.91, 2.91]}, "r²SCAN+rVV10_structure": {"cell_A": [[4.187, 4.187, 0.0], [4.187, 0.0, 4.187], [4.187, 0.0, -4.187]], "fractional_positions": {"Mg": "0.0000 0.0000 0.5000; 0.0000 0.0000 0.0000; 0.0000 0.5000 0.0000; 0.5000 0.0000 0.0000; 0.5000 0.0000 0.5000; 0.0000 0.5000 0.5000; 0.5000 0.5000 0.0000; 0.5000 0.5000 0.5000", "O": "0.0000 0.2500 0.2500; 0.5000 0.2500 0.7500; 0.0000 0.2500 0.7500; 0.5000 0.7500 0.2500; 0.0000 0.7500 0.7500; 0.5000 0.2500 0.2500; 0.0000 0.7500 0.2500; 0.5000 0.7500 0.7500"}}, "run_times": ["a search with the learned potential PET-MAD, 2 runs (8 to 16 atoms): 24 to 26 s each on 16 vCPUs (AMD EPYC).", "PBEsol permittivity and Born charges by perturbation theory in Quantum ESPRESSO (16 atoms): 637 s on 16 vCPUs (AMD EPYC).", "PBEsol forces on displaced atoms in Quantum ESPRESSO, 3 runs (16 atoms): 143 to 214 s each on 16 vCPUs (AMD EPYC)."]}